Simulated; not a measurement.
{"formula": "WTeO6", "space_group": "P2_1/c", "property": "effective masses", "method": {"name": "r²SCAN without spin–orbit coupling or phonons, as the bare bands' conductivity masses, averaged over each edge's carriers at 300 K", "program": "The DFT code and BoltzTraP2 26.3.1", "known_error": "We have no test on bands as narrow as its holes', whose masses depend strongly on the functional, and whose real carriers often hop as small polarons, while in our tests the electrons' masses of 12 semiconductors were 8% off HSE06's."}, "notes": ["A carrier's mass is the harmonic mean over directions.", "The distance to the next band is the least at one k-point, among the states within 0.1 eV of the edge.", "The remaining notes are on the crystal's structure and ground state.", "The gap in r²SCAN is typically 20 to 30% too narrow, by our tests."], "structure": {"cell": {"a": 5.104, "b": 5.261, "c": 8.939, "beta": 124.81}, "sites": [["W", "2a", 0, 0, 0], ["Te", "2d", 0.5, 0, 0.5], ["O", "4e", 0.1543, 0.0154, 0.2499], ["O", "4e", 0.2486, 0.7044, 0.0481], ["O", "4e", 0.347, 0.203, 0.0471]], "relaxed_in": "r²SCAN", "starting_structure": "a calculated one from the Materials Project"}, "values": {"electron_mass_mₑ": 0.58, "electron_masses_by_direction_mₑ": {"at 3° from the normal to the ab plane": 0.53, "along b": 0.59, "at 3° from a": 0.61}, "electron_density_of_states_mass_mₑ": 0.8, "effective_density_of_conduction_states_at_300_K_per_cm3": 1.8e+19, "conduction_bottom_at": "Γ", "distance_to_the_next_conduction_band_eV": 0.0, "hole_mass_mₑ": 3.3, "hole_masses_by_direction_mₑ": {"along b": 2.7, "at 3° from the normal to the bc plane": 3.4, "at 3° from c": 4.2}, "hole_density_of_states_mass_mₑ": 5.7, "effective_density_of_valence_states_at_300_K_per_cm3": 3.4e+20, "valence_top_at": "Γ", "distance_to_the_next_valence_band_eV": 0.0}, "ground_state": {"method": "r²SCAN", "program": "dft", "energy_above_hull_meV_per_atom": 25, "magnetic_order": "none"}, "run_times": {"this_property": ["r²SCAN single point with band energies, 5 runs (16 atoms, 60 k-points): from 8 s (bands at 84 k-points) to 17 s (bands at 320 k-points) on 16 vCPUs (AMD EPYC), summing to 71 s.", "BoltzTraP2, band interpolation and Boltzmann transport (16 atoms, 8 bands, 596 irreducible k-points): 7 s on 4 vCPUs (AMD EPYC).", "Together these used 19 vCPU-minutes."]}}